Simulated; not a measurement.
{"formula": "Rb2MnZrS4", "space_group": "Fddd", "property": "orbital make-up of the electronic states", "method": {"name": "r²SCAN+rVV10, with Löwdin's projections of the states", "program": "our DFT code", "known_error": "In our tests on 61 crystals, our DFT code and VASP agreed within 0.05 eV on a centre and 1 point on a share nine times in ten, but another choice of orbitals often changes a share by 10 to 60% of itself, and typically moves a centre by 0.1 eV, or by 0.3 for an early metal's d and 0.7 for a metal's p."}, "notes": ["Our DFT code projects the states on free atoms' orbitals, made orthogonal by Löwdin's method, and our own script averages over energy, so counts and shares are approximate.", "A shell's centre is the mean energy of the middle 80% of its filled states, over all its element's atoms, and its marks are the means around their 10% and 90% points. Its count includes its share of the bonds, so a formally empty shell has one too.", "Energies are from the valence-band top, and states are counted down to −12 eV, or −17 for Rb 4p, Zr 4d and S 3p. A shell may have gaps between its marks, so its centre is a mean and needn't be a level. Weight in a distant band can pull a mark far out, and the centre too.", "The shares of the highest filled and the lowest empty state are means over any states that are degenerate with them. Those within 0.3 eV can differ, since a flatter band nearby can outweigh that state.", "The rest of the states lies in shells that aren't named, such as most elements' outer s, or in no orbital, as between the atoms. Most metals' empty p shells aren't projected on, so their neighbours' counts and shares take in part of that weight.", "These states are calculated without spin–orbit coupling, which would split Rb 4p.", "The remaining notes are on the crystal's structure and ground state.", "Without a U, the gap in r²SCAN+rVV10 of a compound with moments on an open d shell can be several times too narrow.", "r²SCAN+rVV10 can choose the wrong magnetic order, or give one to a crystal that really has none."], "values": {"filled_shells": {"Rb 4p": {"electrons_per_atom": 6.0, "centre_eV": -10.67, "lower_mark_eV": -10.8, "upper_mark_eV": -10.6}, "Mn 3d": {"electrons_per_atom": 5.4, "centre_eV": -2.49, "lower_mark_eV": -3.5, "upper_mark_eV": -0.6}, "Zr 4d": {"electrons_per_atom": 2.9, "centre_eV": null, "lower_mark_eV": null, "upper_mark_eV": -1.3}, "S 3p": {"electrons_per_atom": 4.9, "centre_eV": -2.04, "lower_mark_eV": -3.4, "upper_mark_eV": -0.7}}, "shares_within_0.3_eV_of_the_valence_band_top_percent": {"S 3p": 67, "Mn 3d": 28, "Zr 4d": 2, "the rest": 3}, "shares_within_0.3_eV_of_the_conduction_band_bottom_percent": {"Mn 3d": 42, "Zr 4d": 34, "S 3p": 12, "the rest": 11}, "shares_of_the_highest_filled_state_percent": {"S 3p": 71, "Mn 3d": 25, "Zr 4d": 1, "the rest": 3}, "shares_of_the_lowest_empty_state_percent": {"Mn 3d": 39, "Zr 4d": 35, "S 3p": 12, "the rest": 14}}, "structure": {"origin_choice": 2, "cell": {"a": 6.042, "b": 13.548, "c": 23.691}, "sites": [["Rb", "16g", 0.125, 0.125, 0.4462], ["Mn", "8a", 0.125, 0.125, 0.125], ["Zr", "8b", 0.125, 0.125, 0.625], ["S", "32h", 0.1265, 0.2747, 0.3206]], "relaxed_in": "r²SCAN+rVV10", "starting_structure": "a calculated one from the Alexandria database"}, "ground_state": {"method": "r²SCAN+rVV10", "program": "our DFT code", "energy_above_hull_meV_per_atom": 112, "magnetic_order": "antiferromagnetic"}, "notes_on_the_results": {"notes": ["Part of Zr 4d lies far down, among the s bands, which pull its lower mark down to −9.0 eV, and can pull its centre too, which comes out at −2.70 eV, so neither is given as a value.", "The highest energy at which Rb 4p holds most of the states is −10.49 eV, and the next band begins 6.25 eV above that."]}, "run_times": {"this_property": ["Our DFT code, r²SCAN+rVV10 single point with density of states (32 atoms, 75 k-points, 400-point k-mesh for the density of states, spin-polarised): 13 min on 16 vCPUs (Intel Xeon)."]}}